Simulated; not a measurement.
{"formula": "Sr2IrInC", "space_group": "P4/mmm", "property": "electric field gradients and quadrupole couplings", "method": {"name": "r²SCAN", "program": "dft", "known_error": "These runs use's own PAW data, which differ from the ground state's."}, "notes": ["The gradients are for atoms at rest. Vzz is the tensor's principal value of largest size. A coupling is the size of eQVzz/h, for the isotope's tabulated quadrupole moment Q (Stone, IAEA, INDC(NDS)-0833, 2021).", "Spin–orbit coupling is left out, which can move the gradients at and beside Ir and In. In our tests it moved some heavy elements' by next to nothing, and Bi's in Bi₂Se₃ by over half."], "caution": "Some of these results are doubtful; see the notes after them.", "structure": {"cell": {"a": 5.554, "c": 3.879}, "sites": [["Sr", "2e", 0, 0.5, 0.5], ["Ir", "1a", 0, 0, 0], ["In", "1c", 0.5, 0.5, 0], ["C", "1b", 0, 0, 0.5]], "relaxed_in": "r²SCAN", "starting_structure": "a calculated one from the Alexandria database"}, "values": {"sites": {"Sr": {"Vzz_1e21_V_per_m2": -10.6, "asymmetry": 0.39, "isotope": "87Sr", "quadrupole_coupling_size_MHz": 78.3, "highest_NQR_line_MHz": 12.9}, "Ir": {"Vzz_1e21_V_per_m2": -77.7, "asymmetry": 0.0, "Vzz_axis": "along c (towards a neighbouring C)", "isotope": "191Ir", "quadrupole_coupling_size_MHz": 1534, "highest_NQR_line_MHz": 767}, "In": {"Vzz_1e21_V_per_m2": -9.75, "asymmetry": 0.0, "isotope": "115In", "quadrupole_coupling_size_MHz": 182, "highest_NQR_line_MHz": 30.3}, "C": {"Vzz_1e21_V_per_m2": -5.63, "asymmetry": 0.0}}}, "ground_state": {"method": "r²SCAN", "program": "dft", "energy_above_hull_meV_per_atom": 92, "magnetic_order": "none"}, "notes_on_the_results": {"notes": ["By Löwdin's projections in the DFT code, Ir's d orbitals hold 7.75 electrons, and dxy + dx²−y² − (dxz + dyz)/2 − dz² is +0.72, with z along the axis of Vzz. These counts move charge from anions to cations, so they compare only between sites with like neighbours, and to about 0.03 electron. A positive imbalance makes Vzz more positive, but uneven p orbitals, which aren't counted, often outweigh it.", "The gradient at Ir is less sure than the known error says.", "At Sr, In and C, a coarser mesh of k-points may change the gradient by up to a quarter, or by 0.04 × 10²¹ V/m² where it is small."]}, "run_times": {"this_property": ["r²SCAN single point with electric field gradients (5 atoms, 3,328 k-points): 34 s on 4 vCPUs (Intel Xeon).", "r²SCAN single point with electric field gradients on a coarser k-mesh as a check (5 atoms, 1,568 k-points): 23 s on 4 vCPUs (Intel Xeon).", "r²SCAN single point (5 atoms, 784 k-points): 13 s on 4 vCPUs (AMD EPYC).", "Together these used 4.7 vCPU-minutes."]}}